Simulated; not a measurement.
{"formula": "DyCu2Si2", "space_group": "I4/mmm", "property": "Bader charges", "method": {"name": "r²SCAN, with Bader's analysis of the density", "program": "our DFT code", "known_error": "In our tests on ten compounds of lanthanides with 4f in the core, our DFT code's charge on the lanthanide was 0.03 to 0.08 e higher than VASP's, and no other element's differed by more."}, "notes": ["A Bader charge is not an oxidation state: in a salt it's usually smaller, and in an alloy it also counts how the atoms share the space.", "Our own script averages the atoms' charges, and gives any maximum of the density on a bond between two like atoms of a non-metal or metalloid to those atoms.", "Electrons between the atoms, as in an electride, count as an atom's unless the density has a maximum there.", "The remaining notes are on the crystal's structure and ground state.", "Dy is calculated as trivalent, with its 4f electrons held in the core, so their moment and levels are left out. Its PAW file is pslibrary's, regenerated with an added f projector that was set by agreement with VASP."], "values": {"mean_charges_e": {"Dy": 1.6, "Cu": -0.32, "Si": -0.48}, "mean_basin_volumes_Å3": {"Dy": 15.9, "Cu": 13.8, "Si": 17.0}}, "structure": {"cell": {"a": 3.954, "c": 9.9}, "sites": [["Dy", "2a", 0, 0, 0], ["Cu", "4d", 0, 0.5, 0.25], ["Si", "4e", 0, 0, 0.3817]], "relaxed_in": "r²SCAN", "starting_structure": "a calculated one from the Materials Project"}, "ground_state": {"method": "r²SCAN", "program": "our DFT code", "energy_above_hull_meV_per_atom": 0, "magnetic_order_without_4f_moments": "none"}, "run_times": {"this_property": ["Our DFT code, r²SCAN single point with Bader charges (5 atoms, 1,125 k-points): 15 s on 4 vCPUs (AMD EPYC)."]}}